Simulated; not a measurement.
{"series": "Knocking SiCl off Si(111), with one Cl on each top Si atom, from atom 45", "what_changes": "the kick's angle from the normal, at one azimuth", "about": "These values are gathered from the members' own records, and the series may have further members that aren't given here. A pair of members is compared in the methods that have both. The methods disagree on it if two put it in opposite orders, each by more than any stated margin, and it's otherwise too close to tell if one is within that margin. Signs are counted likewise. A percentage is null where the mean size is within the margin. Agreement between methods doesn't show that they're right.", "quantities": [{"quantity": "the least kick that takes it off, in eV", "methods_and_checks": ["Molecular dynamics in r²SCAN in VASP, on few k-points, with each threshold found to within 3%. Where surfaces are compared, each has one site, chosen for its few bonds to the host, and beside a foreign atom if any is. It needn't be the easiest site. A group's atoms all get the same velocity, and the threshold for a recoil of just one of them could be quite different. A sample was searched again in other functionals. Three thresholds in r²SCAN were checked against electron-beam damage. A threshold's largest part is the energy to free an atom, which was checked by 24 elements' cohesive energies, without zero-point or spin–orbit terms. In r²SCAN those are a mean of 0.36 eV (6%) off, and the differences between elements 0.51 eV (25%), of which 94% have the right sign. The three thresholds meet the marks that were set beforehand, but those differences miss theirs, of 20%, so a comparison between elemental solids is rough."], "members": [{"member": "0°", "r²SCAN": 8.37}, {"member": "25°", "note": "After a weaker kick it comes back while moving fast sideways, and might then bounce off.", "r²SCAN": 9.32}, {"member": "50°", "note": "It probably has to squeeze past another atom.", "r²SCAN": 8.36}]}, {"quantity": "the frozen removal energy, in eV", "methods_and_checks": ["In VASP, on few k-points. The energy to take the kicked atoms far away with every atom frozen, theirs and the slab's, as single points on the r²SCAN structure. The slab and the free atoms are each neutral, and each the lowest that a few starting spins led to. The other methods start from r²SCAN's electronic states, and only rVV10 has long-range dispersion. Nothing relaxes, so it's more than a desorption energy. It can't be measured."], "members": [{"member": "0°", "r²SCAN": 6.14, "r²SCAN+rVV10": 6.44, "PBEsol": 5.94, "RPBE": 5.08, "HSE06": 6.22}, {"member": "25°", "r²SCAN": 6.14, "r²SCAN+rVV10": 6.44, "PBEsol": 5.94, "RPBE": 5.08, "HSE06": 6.22}, {"member": "50°", "r²SCAN": 6.14, "r²SCAN+rVV10": 6.44, "PBEsol": 5.94, "RPBE": 5.08, "HSE06": 6.22}], "agreement": {"margin": 0.1, "all methods": {"on_each_member's_sign": {"agree": 3, "disagree": 0}, "on_each_pair's_order": {"agree": 0, "disagree": 0, "too_close_to_tell": 3}}, "r²SCAN+rVV10 against r²SCAN": {"on_each_member's_sign": {"agree": 3, "disagree": 0}, "on_each_pair's_order": {"agree": 0, "disagree": 0, "too_close_to_tell": 3}, "mean_difference": 0.3, "mean_absolute_difference_as_percent_of_the_mean_size": 4.9, "mean_absolute_difference_in_changes_between_members_as_percent_of_their_mean_size": null}, "PBEsol against r²SCAN": {"on_each_member's_sign": {"agree": 3, "disagree": 0}, "on_each_pair's_order": {"agree": 0, "disagree": 0, "too_close_to_tell": 3}, "mean_difference": -0.2, "mean_absolute_difference_as_percent_of_the_mean_size": 3.3, "mean_absolute_difference_in_changes_between_members_as_percent_of_their_mean_size": null}, "RPBE against r²SCAN": {"on_each_member's_sign": {"agree": 3, "disagree": 0}, "on_each_pair's_order": {"agree": 0, "disagree": 0, "too_close_to_tell": 3}, "mean_difference": -1.06, "mean_absolute_difference_as_percent_of_the_mean_size": 17.3, "mean_absolute_difference_in_changes_between_members_as_percent_of_their_mean_size": null}, "HSE06 against r²SCAN": {"on_each_member's_sign": {"agree": 3, "disagree": 0}, "on_each_pair's_order": {"agree": 0, "disagree": 0, "too_close_to_tell": 3}, "mean_difference": 0.08, "mean_absolute_difference_as_percent_of_the_mean_size": 1.3, "mean_absolute_difference_in_changes_between_members_as_percent_of_their_mean_size": null}}}]}